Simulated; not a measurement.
{"title": "Ti dissolved in hexagonal NbN", "series": ["Guests in hexagonal NbN, between the sites", "Guests in hexagonal NbN, on the Nb site", "Ti in conducting nitrides, between the sites", "Ti in conducting nitrides, on a metal's site"], "method": "Plane-wave PAW DFT in our DFT code, in a neutral periodic cell of the ideal crystal, of fixed size, at 0 K, with no zero-point energy or spin–orbit coupling. The learned potential PET-OMat-S 1.0 proposed starting structures, and gives none of the values. r²SCAN relaxed them with quicker settings: a 2×2×2 k-mesh, a smearing of 0.2 eV, coarser grids, larger cores for a host's late metals, and plane waves that fade out around 390 eV. r²SCAN's energies are single points at those structures, on a 6×6×6 mesh (interpolated from a coarser one) with that cutoff at 510 eV and a search for lower electronic and magnetic states, and are extrapolated from a smearing of 0.1 eV to none. PBEsol, RPBE and optB86b-vdW gave single points on the coarse mesh, with spin only where r²SCAN has moments and with those structures stretched to each one's own lattice, and take r²SCAN's correction for the mesh.", "definitions": "A solution energy is that of putting one guest atom in the crystal, and is positive where that costs energy. The guest comes from hexagonal close-packed Ti. A removed host atom goes to a reservoir at either of two limits. Each is where the host meets that pure element (body-centred cubic Nb; N₂ gas) or, if that comes first, where the other element's vacancies cost nothing. Each method has its own limits, which are named as in r²SCAN. These are outer bounds, which ignore antisites, the host's other compounds and any that the guest would form. A relaxation volume is by how much the defect would swell the crystal at a fixed shape (which the bulk modulus also assumes), from the cell's pressure. The strain energy is roughly what that swelling would take off the solution energy, and hasn't been taken off. A route's highest saddle includes the making of any vacancy, and so is its activation energy in equilibrium, along its easiest direction. Routes and sites that aren't listed aren't compared, and may be lower.", "known_errors": "These solution energies haven't been checked against measurements. Interstitials' barriers in compounds haven't been checked against measurements. In compounds, activation energies were on average 51% off the measured ones, and 9 of 10 were too high. That misses our mark for the values. In tests, a final mesh 1.6 times as dense moved 9 solution energies by 0.03 eV on average (0.9% of their size, and 0.06 eV at most). Cells of twice the size moved 15 solution energies by 0.05 eV on average (1.4% of their size, and 0.19 eV at most). VASP in our DFT code's place moved 9 solution energies by 0.01 eV on average (0.3% of their size, and 0.03 eV at most).", "doubts": ["Some of these results are doubtful; see the notes after them."], "host": {"name": "hexagonal NbN", "structure": "WC type", "space_group": "P-6m2 (187)", "r²SCAN lattice constants, Å": [2.953, 2.953, 2.876], "r²SCAN bulk modulus, GPa": 332, "supercell": "128 sites, at least 11.5 Å from their images", "formation energy, eV per atom": {"r²SCAN": -1.33, "PBEsol": -1.33, "RPBE": -0.95, "optB86b-vdW": -1.34}, "r²SCAN mean Bader charges, e": {"Nb": 1.59, "N": -1.59}, "r²SCAN chemical potentials, in eV from the pure elements'": {"Nb-rich": {"Nb": 0.0, "N": -2.66}, "N-rich": {"Nb": -2.66, "N": 0.0}}}, "sites": {"on the Nb site": {"solution energy, eV": {"against pure Nb": {"r²SCAN": -0.55, "PBEsol": -0.64, "RPBE": -0.56, "optB86b-vdW": -0.63}, "Nb-rich": {"r²SCAN": -0.55, "PBEsol": -0.64, "RPBE": -0.56, "optB86b-vdW": -0.63}, "N-rich": {"r²SCAN": -3.21, "PBEsol": -3.3, "RPBE": -2.47, "optB86b-vdW": -3.3}}, "agreement": "r²SCAN, PBEsol, RPBE and optB86b-vdW put its value against pure Nb from -0.64 to -0.55 eV, a spread of 16% of r²SCAN's value.", "in r²SCAN": {"guest's nearest atoms' distances, Å": {"N": [2.22, 2.22, 2.22, 2.22, 2.22, 2.22], "Nb": [2.85, 2.85]}, "guest's Bader charge, e": 1.59, "guest's Bader volume, Å³": 8.7, "guest's moment, μB": 0.0, "relaxation volume, Å³": -2.5, "those distances in the perfect crystal, Å": {"N": [2.23, 2.23, 2.23, 2.23, 2.23, 2.23], "Nb": [2.88, 2.88]}, "guest's distance from the site, Å": 0.0, "largest move of a host atom, Å": 0.02, "strain energy of the fixed cell, eV": 0.0, "atoms around the guest (x y z from it, Å)": "N 1.47 -0.85 -1.44; N 1.47 -0.85 1.44; N 0.00 1.69 -1.44; N 0.00 1.69 1.44; N -1.47 -0.85 -1.44; N -1.47 -0.85 1.44; Nb 0.00 0.00 2.85; Nb 0.00 0.00 -2.85; Nb 2.94 0.00 0.00; Nb 1.47 -2.55 0.00; Nb 1.47 2.55 0.00; Nb -1.47 -2.55 0.00; Nb -1.47 2.55 0.00; Nb -2.94 0.00 0.00"}}, "added, as an interstitial": {"solution energy, eV": {"r²SCAN": 9.63, "PBEsol": 9.51, "RPBE": 8.99, "optB86b-vdW": 9.4}, "agreement": "r²SCAN, PBEsol, RPBE and optB86b-vdW put it from 8.99 to 9.63 eV, a spread of 7% of r²SCAN's value.", "in r²SCAN": {"form": "The guest lies off the sites, 0.89 Å from the nearest. Empty or shared sites: Nb (0.9 Å from the guest), Nb (3.7 Å from the guest). An atom of Nb (2.3 Å from the guest) lies off the sites, 2.01 Å from an atom of N. An atom of Nb (4.7 Å from the guest) lies off the sites, 1.94 Å from an atom of N.", "guest's nearest atoms' distances, Å": {"N": [1.91, 2.04, 2.04], "Nb": [2.24, 2.31]}, "guest's Bader charge, e": 1.22, "guest's Bader volume, Å³": 9.0, "guest's moment, μB": 0.0, "relaxation volume, Å³": 26.0, "atoms around the guest (x y z from it, Å)": "N 0.00 1.84 0.52; N 1.53 -1.16 0.68; N -1.53 -1.16 0.68; Nb 0.00 -0.43 2.20; Nb 0.00 -0.19 -2.30; N 0.00 1.85 -2.29; Nb -1.48 2.42 -0.86; Nb 1.48 2.42 -0.86; Nb -2.95 -0.23 -0.85; Nb 2.95 -0.23 -0.85; N 1.73 -1.22 -2.30; N -1.73 -1.22 -2.30; Nb 1.49 -2.77 -0.85; Nb -1.49 -2.77 -0.85; N -2.94 1.49 0.58; N 2.94 1.49 0.58; Nb -1.46 2.33 2.01; Nb 1.46 2.33 2.01", "strain energy of the fixed cell, eV": 0.5}}}, "compared": {"Nb-rich": {"lowest of these sites": {"r²SCAN": "Nb site", "PBEsol": "Nb site", "RPBE": "Nb site", "optB86b-vdW": "Nb site"}, "each route's highest saddle over the guest on its lowest site, eV": {"as an interstitial": {"r²SCAN": 11.73, "PBEsol": 11.57, "RPBE": 11.19, "optB86b-vdW": 11.41}, "by Nb vacancies": {"r²SCAN": 6.44, "PBEsol": 6.57, "RPBE": 5.71, "optB86b-vdW": 6.53}}, "lowest of these routes": {"r²SCAN": "by Nb vacancies", "PBEsol": "by Nb vacancies", "RPBE": "by Nb vacancies", "optB86b-vdW": "by Nb vacancies"}}, "N-rich": {"lowest of these sites": {"r²SCAN": "Nb site", "PBEsol": "Nb site", "RPBE": "Nb site", "optB86b-vdW": "Nb site"}, "each route's highest saddle over the guest on its lowest site, eV": {"as an interstitial": {"r²SCAN": 14.39, "PBEsol": 14.23, "RPBE": 13.1, "optB86b-vdW": 14.08}, "by Nb vacancies": {"r²SCAN": 3.78, "PBEsol": 3.91, "RPBE": 3.8, "optB86b-vdW": 3.86}}, "lowest of these routes": {"r²SCAN": "by Nb vacancies", "PBEsol": "by Nb vacancies", "RPBE": "by Nb vacancies", "optB86b-vdW": "by Nb vacancies"}}}, "notes_on_the_results": {"doubts": ["The route as an interstitial has doubts, which its own record lists."]}, "run_times": ["r²SCAN relaxation of the perfect supercell, in our DFT code (128 atoms): 78 s on 16 vCPUs (AMD EPYC).", "r²SCAN single points at the full cutoff, on the fine mesh with a search for lower electronic states, and on the coarse mesh, in our DFT code, 2 runs (128 atoms): 542 to 1,951 s each on 16 vCPUs (AMD EPYC, Intel Xeon).", "single points in PBEsol, RPBE, optB86b-vdW, in our DFT code, 2 runs (128 atoms): 111 to 146 s each on 8 vCPUs (AMD EPYC).", "relaxations of a reference crystal or molecule in each functional, in our DFT code, 8 runs (1 to 2 atoms): 7 to 19 s each on 8 vCPUs (AMD EPYC).", "a search for single sites' forms with the learned potential PET-OMat-S 1.0, which only proposes structures (128 atoms): 42 s on 4 vCPUs (Intel Xeon).", "r²SCAN relaxations of one site, in our DFT code (128 atoms): 284 s on 8 vCPUs (AMD EPYC).", "a search for forms and paths with the learned potential PET-OMat-S 1.0, which only proposes structures (129 atoms): 1,206 s on 8 vCPUs (Intel Xeon).", "a stretch of the search for the lowest path, which is many r²SCAN relaxations and elastic bands, in our DFT code, 8 runs (129 atoms): 2,841 to 8,089 s each on 16 vCPUs (AMD EPYC, Intel Xeon).", "a stretch of the search for the lowest path, which is many r²SCAN relaxations and elastic bands, in our DFT code (129 atoms): 469 s on one H100.", "r²SCAN single points at the full cutoff, on the fine mesh with a search for lower electronic states, and on the coarse mesh, in our DFT code, 3 runs (129 atoms): 28 to 41 s each on one H100.", "single points in PBEsol, RPBE, optB86b-vdW, in our DFT code (129 atoms): 39 s on one H100.", "single points in HSE06, in our DFT code (129 atoms): 116 s on one H100."]}